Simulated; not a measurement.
{"material": "amorphous SiO₂/largely crystalline HfO₂ with an oxide layer of 50% Dy and 50% Y", "family": "dipole layers between amorphous silica and largely crystalline hafnia", "design": {"dopant": "Dy", "codopant": "Y", "share": 50}, "added_cations_1e14_per_cm2": {"Dy": 3.63, "Y": 3.63}, "method": "Learned potentials made this structure. NEP89 quenched the two films, and PET-MAD relaxed them, and then, with every mass set to 25 u, melted the middle of the stack at 5000 K, held it at 3200 K for 4.5 ps, cooled it to 1400 K in 9 ps and then to 100 K, and relaxed it. r²SCAN in our DFT code at 500 eV (PAW, Γ point, dipole correction) then relaxed it for up to 12 steps, towards 0.12 eV/Å. Atoms tagged 0 stayed where the potentials put them, and those tagged 2 moved as one body. The undoped stacks' and crystalline oxides' values were calculated beforehand in our DFT code, with the same PAW files. A threshold shift is the vacuum step of a blank, which is the same stack with a layer of HfO₂, less this stack's. The learned potential is poor for open 4f shells, so it melted Y in place of Dy, and only the DFT relaxation tells the two apart. There Dy is trivalent, with its 4f electrons held in the core, so their levels are left out of the gap.", "check_against_measurements": "This method missed its check: for six elements, differences between mean shifts were 0.32 V off, where 0.25 was allowed and predicting no change gives 0.44. That supports a large change's direction, and not its size. The other quantities are unchecked. Measured with Dy alone, in other stacks: about −0.25 V from a 1 nm cap, of which an unknown share reached the interface (Van Elshocht et al., Journal of Vacuum Science and Technology B 27, 209, 2009). Measured with Y alone, in other stacks: −0.14 V for 0.1 nm of its oxide, and −0.22 V for 0.7 nm (Zheng et al., IEEE Transactions on Electron Devices, 2022).", "limits": "There is no silicon channel, gate metal or fixed charge, and the layer was put at the interface by hand. The potentials have no explicit long-range electrostatics. PET-MAD's energies favour large dipoles more than r²SCAN's do, so it probably exaggerates differences between layers. The slab's free faces can set its gap. The melt's height is fixed by an assumed volume for each oxide, which the added thickness mostly repeats.", "note": "This is one small glass. Its step scatters from glass to glass by 0.6 to 1.2 V, depending on the layer, so only the mean of many is a prediction. A state's shares are as our DFT code divides it among the atoms, and another division would give other shares.", "caution": "Some of these results are doubtful; see the notes after them.", "zero_of_the_shifts": "The blank only adds HfO₂ to HfO₂, which should shift nothing, yet its vacuum step lies 0.26 ± 0.05 V from that of the stack with no layer, for an unknown cause. So the zero of these shifts is unsure by about that much, and those from the blank were mostly more negative than the measured ones.", "threshold_shift_of_all_cells_V": {"mean": -0.301, "standard_error": 0.07, "cells": 128, "mean_from_the_stack_with_no_layer": -0.036}, "r2SCAN": {"vacuum_step_hafnia_less_silica_eV": -0.953, "slab_gap_eV": 4.534, "highest_filled_state_shares": {"O": 0.95, "Si": 0.02, "Hf": 0.02, "Dy": 0.0, "Y": 0.01}, "lowest_empty_state_shares": {"O": 0.54, "Si": 0.05, "Hf": 0.3, "Dy": 0.09, "Y": 0.03}, "threshold_shift_V": -0.192, "largest_force_left_eV_per_angstrom": 0.113, "dopants": {"Dy": {"effective_coordination_number": 4.94, "oxygen_bond_angstrom": 2.246, "share_of_its_oxygens_on_Si": 0.31, "share_of_its_oxygens_on_Hf": 0.62}, "Y": {"effective_coordination_number": 5.36, "oxygen_bond_angstrom": 2.261, "share_of_its_oxygens_on_Si": 0.16, "share_of_its_oxygens_on_Hf": 0.79}}, "Si_O_Si_bridges": 44, "oxygens_on_one_Si": 8, "O_O_bonds": 0}, "structure_from_the_learned_potentials": {"cell_angstrom": [10.5, 10.5, 29.0], "elements": "O O O O O O O O O Si O O Si Si O Si Si Si O O O O O O O Si O O O O O Si O O O O O O O O O O Si Si Si O Si O O O Si O O O Si Si O O Si Si Si O Si O Si Si O O Si O Si Si O Hf O O Hf Hf Hf O O Hf Hf O O O O Hf O O O O Hf Hf Hf Hf Hf O O O O Hf Hf O O O Hf O Hf O O O Hf Hf O O Hf O O Hf O Hf O O O Hf Hf O O O O O O Hf O O O O O O O O O O O Dy O Dy O Y Y Y O Dy O Dy O O Y O O O O O", "tags": "01101110110101000101001000100111001000011100110111111101000100000100111121112212122111121122111111222112222212221121222222121221111122122212111111111111111111111111", "positions_angstrom": [[2.528, 2.356, 7.78], [6.386, 3.814, 15.349], [9.63, 0.953, 10.004], [9.384, 2.866, 5.508], [3.796, 3.06, 14.839], [0.573, 4.725, 11.593], [1.68, 2.745, 12.99], [5.701, 1.542, 8.166], [5.442, 1.743, 10.694], [2.366, 8.627, 9.512], [9.777, 0.232, 5.777], [2.415, 7.987, 10.96], [1.121, 2.605, 8.554], [2.192, 2.925, 14.623], [4.651, 5.591, 5.238], [5.046, 5.304, 8.392], [5.757, 1.38, 6.553], [10.14, 9.981, 9.641], [10.267, 6.33, 7.593], [9.522, 9.239, 13.53], [6.161, 8.542, 7.895], [0.676, 4.146, 8.398], [5.775, 1.266, 15.422], [8.3, 8.687, 6.226], [2.06, 7.514, 8.378], [2.782, 2.344, 6.162], [5.624, 10.358, 12.546], [6.246, 7.569, 5.452], [6.214, 5.723, 7.36], [9.509, 9.097, 10.814], [1.248, 9.838, 9.498], [9.585, 5.461, 11.478], [2.756, 3.814, 5.474], [6.211, 10.37, 6.078], [7.718, 1.152, 11.974], [10.495, 1.789, 7.713], [9.468, 9.701, 8.232], [2.093, 6.323, 6.069], [4.251, 1.66, 5.94], [3.831, 9.164, 9.018], [1.369, 2.499, 10.201], [5.792, 8.623, 10.58], [6.706, 8.83, 6.398], [8.045, 3.649, 6.094], [5.407, 2.661, 14.751], [5.693, 2.515, 13.13], [3.29, 5.213, 6.056], [7.491, 8.296, 12.398], [9.866, 2.444, 11.906], [4.815, 6.649, 9.263], [6.082, 1.339, 12.124], [5.522, 4.011, 9.247], [7.703, 2.647, 9.843], [9.815, 6.966, 12.079], [1.117, 7.121, 7.107], [8.678, 1.868, 10.889], [1.428, 1.684, 5.513], [7.371, 4.934, 5.266], [9.78, 4.975, 8.359], [0.849, 3.139, 11.623], [6.162, 5.963, 5.755], [6.855, 2.518, 6.117], [9.676, 9.382, 6.661], [8.59, 4.231, 7.534], [10.389, 1.69, 6.081], [5.168, 8.246, 9.146], [3.717, 4.89, 7.587], [0.492, 8.458, 6.416], [5.984, 8.807, 12.164], [9.262, 5.366, 9.861], [6.094, 2.508, 9.43], [9.092, 8.415, 12.208], [3.55, 8.936, 23.762], [1.771, 9.99, 15.781], [7.028, 5.382, 20.109], [3.383, 7.851, 19.407], [1.801, 2.536, 23.332], [1.801, 7.785, 23.33], [7.003, 4.117, 18.486], [7.052, 6.496, 23.698], [8.801, 8.141, 17.929], [3.55, 5.121, 22.231], [5.301, 7.784, 23.33], [0.041, 0.065, 19.991], [8.661, 5.383, 18.089], [2.704, 6.824, 14.688], [1.72, 9.736, 13.858], [0.054, 10.371, 22.231], [5.467, 2.824, 18.045], [10.158, 10.286, 16.025], [0.048, 3.686, 23.755], [5.299, 9.251, 21.942], [1.812, 1.482, 19.569], [5.294, 6.719, 19.555], [7.065, 9.32, 18.395], [8.752, 1.542, 19.684], [1.332, 6.192, 15.861], [7.072, 2.705, 20.0], [0.052, 6.497, 23.698], [3.552, 1.246, 23.704], [1.801, 4.0, 21.94], [5.32, 1.556, 19.667], [10.407, 9.471, 18.21], [8.803, 9.255, 21.938], [1.803, 1.274, 21.75], [8.804, 6.526, 21.744], [8.801, 2.534, 23.325], [0.052, 8.938, 23.756], [1.788, 6.588, 19.656], [7.048, 3.685, 23.751], [5.297, 1.272, 21.744], [7.052, 1.245, 23.695], [8.844, 6.728, 19.546], [3.787, 9.47, 18.271], [5.301, 6.523, 21.747], [7.179, 9.428, 16.23], [5.299, 2.535, 23.325], [8.8, 4.003, 21.937], [8.806, 1.275, 21.742], [0.05, 5.12, 22.23], [1.803, 6.522, 21.747], [7.051, 10.368, 22.229], [1.758, 5.603, 17.832], [3.551, 3.688, 23.758], [0.887, 8.177, 16.622], [7.05, 5.12, 22.23], [3.551, 10.37, 22.236], [0.063, 5.379, 20.047], [8.68, 0.19, 18.156], [7.077, 7.848, 19.804], [3.536, 5.392, 20.051], [3.557, 2.582, 19.86], [1.804, 9.249, 21.938], [8.802, 7.787, 23.326], [5.417, 5.424, 18.07], [3.55, 6.495, 23.702], [0.051, 1.246, 23.702], [5.298, 4.001, 21.936], [8.941, 2.316, 14.794], [7.051, 8.936, 23.755], [7.068, 0.11, 20.114], [1.841, 10.395, 18.018], [5.424, 0.143, 18.195], [0.232, 7.884, 19.486], [3.552, 0.091, 20.037], [10.252, 0.922, 13.932], [3.61, 9.307, 16.244], [2.802, 8.112, 13.002], [1.622, 1.521, 15.22], [3.598, 3.996, 18.196], [7.749, 1.296, 16.243], [8.166, 4.813, 14.531], [10.493, 2.572, 19.815], [9.005, 8.139, 15.56], [7.277, 6.814, 15.124], [5.594, 8.062, 15.543], [5.011, 8.052, 13.223], [9.957, 6.109, 15.256], [10.489, 3.965, 18.183], [8.471, 4.798, 12.408], [5.401, 8.097, 17.9], [8.525, 2.776, 17.869], [1.511, 4.19, 15.351], [1.8, 2.739, 17.994]]}, "structure_after_r2SCAN": {"cell_angstrom": [10.5, 10.5, 29.0], "elements": "O O O O O O O O O Si O O Si Si O Si Si Si O O O O O O O Si O O O O O Si O O O O O O O O O O Si Si Si O Si O O O Si O O O Si Si O O Si Si Si O Si O Si Si O O Si O Si Si O Hf O O Hf Hf Hf O O Hf Hf O O O O Hf O O O O Hf Hf Hf Hf Hf O O O O Hf Hf O O O Hf O Hf O O O Hf Hf O O Hf O O Hf O Hf O O O Hf Hf O O O O O O Hf O O O O O O O O O O O Dy O Dy O Y Y Y O Dy O Dy O O Y O O O O O", "tags": "01101110110101000101001000100111001000011100110111111101000100000100111121112212122111121122111111222112222212221121222222121221111122122212111111111111111111111111", "positions_angstrom": [[2.528, 2.356, 7.78], [6.396, 3.275, 15.65], [9.58, 0.79, 10.116], [9.384, 2.866, 5.508], [3.762, 2.589, 15.008], [0.556, 4.582, 11.639], [1.874, 2.538, 12.854], [5.701, 1.542, 8.166], [5.457, 1.779, 10.752], [2.377, 8.624, 9.491], [9.777, 0.232, 5.777], [2.529, 7.912, 10.886], [1.121, 2.605, 8.554], [2.193, 2.441, 14.52], [4.651, 5.591, 5.238], [5.046, 5.304, 8.392], [5.757, 1.38, 6.553], [10.105, 9.858, 9.667], [10.267, 6.33, 7.593], [9.216, 9.043, 13.405], [6.161, 8.542, 7.895], [0.676, 4.146, 8.398], [5.803, 0.732, 15.262], [8.3, 8.687, 6.226], [2.06, 7.514, 8.378], [2.782, 2.344, 6.162], [5.652, 10.275, 12.542], [6.246, 7.569, 5.452], [6.214, 5.723, 7.36], [9.457, 8.823, 10.71], [1.216, 9.782, 9.572], [9.53, 5.244, 11.483], [2.756, 3.814, 5.474], [6.211, 10.37, 6.078], [7.713, 1.131, 12.007], [10.495, 1.789, 7.713], [9.468, 9.701, 8.232], [2.093, 6.323, 6.069], [4.251, 1.66, 5.94], [3.79, 9.193, 8.902], [1.367, 2.426, 10.169], [5.682, 8.728, 10.506], [6.706, 8.83, 6.398], [8.045, 3.649, 6.094], [5.395, 2.213, 14.896], [5.72, 2.398, 13.268], [3.29, 5.213, 6.056], [7.317, 8.0, 12.203], [9.948, 2.279, 11.928], [4.802, 6.66, 9.246], [6.08, 1.277, 12.164], [5.543, 4.007, 9.247], [7.729, 2.572, 9.828], [9.652, 6.736, 12.143], [1.117, 7.121, 7.107], [8.679, 1.822, 10.921], [1.428, 1.684, 5.513], [7.371, 4.934, 5.266], [9.78, 4.975, 8.359], [0.907, 3.004, 11.626], [6.162, 5.963, 5.755], [6.855, 2.518, 6.117], [9.676, 9.382, 6.661], [8.59, 4.231, 7.534], [10.389, 1.69, 6.081], [5.113, 8.264, 9.091], [3.717, 4.89, 7.587], [0.492, 8.458, 6.416], [5.87, 8.722, 12.092], [9.272, 5.309, 9.864], [6.104, 2.494, 9.446], [8.915, 8.182, 12.082], [3.323, 8.161, 23.425], [1.564, 9.453, 15.557], [6.809, 4.614, 19.701], [3.159, 7.099, 19.057], [1.574, 1.761, 22.994], [1.574, 7.01, 22.992], [6.732, 3.362, 17.985], [6.826, 5.72, 23.361], [8.601, 7.409, 17.592], [3.323, 4.346, 21.894], [5.074, 7.009, 22.993], [-0.156, -0.685, 19.699], [8.442, 4.638, 17.663], [2.608, 6.08, 14.408], [1.414, 9.122, 13.648], [-0.173, 9.596, 21.894], [5.146, 2.085, 17.73], [10.002, 9.803, 15.811], [-0.178, 2.911, 23.418], [5.072, 8.476, 21.605], [1.586, 0.75, 19.264], [5.071, 5.952, 19.223], [6.855, 8.59, 18.113], [8.515, 0.841, 19.373], [1.183, 5.611, 15.606], [6.824, 1.967, 19.595], [-0.175, 5.722, 23.361], [3.325, 0.471, 23.367], [1.574, 3.225, 21.603], [5.077, 0.824, 19.336], [10.203, 8.74, 17.957], [8.576, 8.48, 21.601], [1.576, 0.498, 21.413], [8.577, 5.751, 21.407], [8.574, 1.759, 22.987], [-0.175, 8.163, 23.418], [1.564, 5.856, 19.359], [6.821, 2.909, 23.414], [5.07, 0.497, 21.407], [6.825, 0.47, 23.358], [8.604, 5.928, 19.178], [3.576, 8.729, 17.959], [5.074, 5.748, 21.409], [7.02, 8.742, 15.928], [5.072, 1.76, 22.988], [8.573, 3.228, 21.6], [8.579, 0.5, 21.405], [-0.177, 4.345, 21.892], [1.576, 5.747, 21.409], [6.824, 9.593, 21.892], [1.54, 4.933, 17.536], [3.324, 2.912, 23.42], [0.662, 7.568, 16.288], [6.823, 4.345, 21.892], [3.324, 9.594, 21.898], [-0.179, 4.622, 19.693], [8.479, -0.566, 17.896], [6.864, 7.09, 19.471], [3.308, 4.644, 19.731], [3.303, 1.842, 19.557], [1.577, 8.474, 21.601], [8.575, 7.012, 22.989], [5.127, 4.709, 17.717], [3.324, 5.72, 23.364], [-0.176, 0.47, 23.364], [5.071, 3.226, 21.598], [8.915, 1.858, 14.63], [6.824, 8.161, 23.418], [6.839, -0.637, 19.794], [1.642, 9.668, 17.743], [5.203, -0.602, 17.874], [0.008, 7.136, 19.171], [3.339, -0.668, 19.714], [10.208, 0.526, 13.655], [3.37, 8.617, 15.907], [2.703, 7.618, 12.924], [1.622, 0.956, 14.862], [3.331, 3.266, 17.869], [7.836, 0.512, 15.948], [8.084, 4.205, 14.408], [10.274, 1.834, 19.482], [8.843, 7.523, 15.255], [7.14, 6.181, 14.819], [5.446, 7.407, 15.286], [4.881, 7.91, 13.09], [9.826, 5.496, 14.963], [10.276, 3.215, 17.809], [8.416, 4.419, 12.26], [5.195, 7.373, 17.575], [8.344, 2.008, 17.557], [1.347, 3.57, 15.27], [1.568, 1.966, 17.654]]}, "notes_on_the_results": {"known_limit": "Where our DFT code holds a lanthanide's 4f shell in the core, it uses pslibrary's PAW files with an added f projector. That projector was set by agreement with VASP, so a repeat in VASP isn't wholly independent. "}, "run_times": ["melt and quench of 2 cells with the learned potential PET-MAD, 64 runs (164 atoms): 2,441 to 5,552 s each on 4 vCPUs (AMD EPYC, Intel Xeon).", "r²SCAN relaxation in our DFT code, 128 runs (164 atoms): 108 to 2,228 s each on 16 vCPUs (AMD EPYC, Intel Xeon).", "HSE06 single point in our DFT code, 4 runs (164 atoms): 458 to 1,429 s each on 16 vCPUs (AMD EPYC, Intel Xeon)."]}